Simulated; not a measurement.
{"formula": "Hf4Zr3In", "space_group": "Immm", "property": "relaxed structure and formation energy", "method": {"name": "r²SCAN", "program": "dft", "known_error": "On alloys and other crystals with few anions or none in our tests, it missed measured formation enthalpies by 0.05 eV per atom and volumes by 1.5% on average. Its competing phases and elements may have used any of our builds. Put on one zero, their energies agreed within 0.13 meV per atom in nine of ten, but about one magnetic run in fifty ended in another state."}, "notes": ["A learned potential took the relaxation's first steps, and DFT finished it. No distortion of lower symmetry was looked for, except any that an order of spins or orbitals brings, so the crystal may be unstable against one.", "The values with spin–orbit coupling rest on a further run, with no atom moved. All the others leave it out.", "The hull is built from a list of measured and predicted phases of these elements, in the same method. Most of those were relaxed by a learned potential and then loosely by DFT, which in a few left the potential's cell as it was.", "In our tests the cohesive energies of 22 transition metals missed by 0.4 eV per atom on average, and a compound carries its elements' errors in proportion.", "The states at the Fermi level are averaged over about 0.1 eV.", "A label such as Hf1 counts that element's sites, in the structure's order.", "The formation energy is relative to hcp Hf, ω-Zr (lower in r²SCAN than its usual form) and tetragonal In.", "Our list of phases has no other structure of this formula, so none was compared."], "structure": {"cell": {"a": 4.426, "b": 4.447, "c": 18.28}, "sites": [["Hf", "4i", 0, 0, 0.2509], ["Hf", "4j", 0.5, 0, 0.1276], ["Zr", "2a", 0, 0, 0], ["Zr", "4j", 0.5, 0, 0.3732], ["In", "2c", 0.5, 0.5, 0]], "relaxed_in": "r²SCAN", "before_relaxation": {"source": "a calculated one from the Alexandria database", "space_group": "Immm", "cell": {"a": 4.432, "b": 4.466, "c": 18.224}, "sites": [["Hf", "4i", 0, 0, 0.2506], ["Hf", "4j", 0.5, 0, 0.1278], ["Zr", "2a", 0, 0, 0], ["Zr", "4j", 0.5, 0, 0.3729], ["In", "2c", 0.5, 0.5, 0]]}}, "values": {"formation_energy_eV_per_atom": -0.101, "energy_above_hull_meV_per_atom": 48, "cohesive_energy_eV_per_atom": 5.72, "band_gap_eV": 0.0, "states_at_fermi_level_per_eV_per_atom": 0.98, "unenhanced_sommerfeld_coefficient_mJ_per_K2_per_mol_of_atoms": 2.31, "density_g_per_cm3": 10.17, "volume_Å3_per_atom": 22.49, "magnetic_order": "none", "formation_energy_with_spin_orbit_eV_per_atom": -0.104, "band_gap_with_spin_orbit_eV": 0.0, "states_at_fermi_level_with_spin_orbit_per_eV_per_atom": 0.98, "dimensions_of_bonding": 3, "is_polar": false, "nearest_neighbours_Å": {"Hf–Hf": 3.14, "Hf–Zr": 3.14, "Zr–In": 3.14}, "neighbours": {"Hf1": "8 Hf (6 at 3.14 and 2 at 3.16 Å) and 4 Zr (2 at 3.15 and 2 at 3.18 Å) [cuboctahedron]", "Hf2": "6 Zr (4 at 3.14 and 2 at 3.22 Å), 4 Hf (2 at 3.14 and 2 at 3.16 Å) and 2 In at 3.22 Å [cuboctahedron]", "Zr1": "4 In at 3.14 Å, 4 Zr at 3.21 Å and 4 Hf at 3.22 Å [cuboctahedron]", "Zr2": "8 Hf (4 at 3.14, 2 at 3.15 and 2 at 3.18 Å), 2 In at 3.20 Å and 2 Zr at 3.21 Å [cuboctahedron]", "In": "8 Zr (4 at 3.14 and 4 at 3.20 Å) and 4 Hf at 3.22 Å [cuboctahedron]"}, "lowest_mixture_of_other_formulas": [{"formula": "Zr3In", "space_group": "Pm-3m", "share_of_atoms": 0.5, "formation_energy_eV_per_atom": -0.298, "structure_is_from": "the Materials Project"}, {"formula": "Hf", "share_of_atoms": 0.5}], "energy_above_that_mixture_meV_per_atom": 48}, "notes_on_the_results": {"notes": ["No lower state came from starting with parallel or opposed spins."]}, "run_times": {"relaxation_and_ground_state": ["The learned potential PET-MAD, first guess at the structure, which DFT may not use (8 atoms): 11 s on 4 vCPUs (AMD EPYC).", "r²SCAN single point, 17 runs (8 atoms): from 11 s (240 k-points, light settings) to 32 s (240 k-points, spin-polarised, light settings) on 4 vCPUs (AMD EPYC), summing to 6.1 min.", "r²SCAN single point, 5 runs (16 atoms, spin-polarised): from 15 s (96 k-points, light settings) to 58 s (288 k-points) on 16 vCPUs (AMD EPYC), summing to 2.7 min.", "r²SCAN relaxation (8 atoms, 200 k-points, 5 steps): 13 s on 16 vCPUs (AMD EPYC).", "r²SCAN single point with band energies (8 atoms, 243 k-points, bands at 220 k-points): 15 s on 16 vCPUs (AMD EPYC).", "r²SCAN single point with density of states (8 atoms, 147 k-points, 1,176-point k-mesh for the density of states): 9 s on 16 vCPUs (AMD EPYC).", "r²SCAN+SOC single point with density of states (8 atoms, 147 k-points, 1,176-point k-mesh for the density of states): 41 s on 16 vCPUs (AMD EPYC).", "Together these used 90 vCPU-minutes."]}}